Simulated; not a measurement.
{"material": "monolayer PtSe₂ on Co(0001)", "family": "contacts to monolayer semiconductors", "design": {"channel": "PtSe2", "contact": "Co", "face": null}, "system": "monolayer PtSe₂ on Co(0001)", "channel": "PtSe₂", "contact": "Co", "contact_structure": "hcp", "contact_face": "(0001)", "method": "One unstrained sheet on a slab of the contact, relaxed in r²SCAN+rVV10 by our DFT code, with 0.1 eV of Gaussian smearing, from a structure that the learned potential PET-MAD had chosen and relaxed. The free sheet's HSE06 band edges, with spin–orbit shifts from r²SCAN in VASP, are placed by the electrostatic potential at the sheet's innermost atoms. The values are the cells' weighted mean.", "check_against_measurements": {"summary": "Against published spectra of 18 monolayers on clean conductors (such as those of Bruix et al.), hole barriers were 0.20 eV off (root mean square, and 0.64 at worst), and the change from one channel to another 0.13 eV off, while three monolayer transistors' electron barriers (Xing et al. and Liu et al.) were 0.16 to 0.63 eV under the calculated ones. The change from one contact to another is much less sure: in those spectra it was 0.23 eV off, no better than predicting no change (0.20), and in devices, mostly of thicker flakes that were calculated as one sheet, it was 0.34 eV off against 0.42, a gain that rests on one laboratory's series, with only 5 of 14 large calculated changes measured at half their size or more. One more measured contact gave no result, as its relaxation didn't settle. A later comparison, with one spectrum each of MoSSe, WSSe, PtTe₂, phosphorene, arsenene and PbI₂ (such as that of Sakano et al.), was worse: their hole barriers were 0.38 eV off (0.73 for phosphorene), and a change of channel 0.41 eV, against 0.73 for predicting none. Beyond those, only the dichalcogenides of Mo and W, PtSe₂, InSe and GaSe were compared. The other properties, the metallic compounds and most of the other contacts weren't.", "properties": {"electron barrier": {"bar": "missed, with an error of 0.23 eV in a change of contact in spectra, against 0.20 for predicting no change, though it met the bar in devices and, over all the spectra, for a change of channel", "least_change_taken_as_resolved": "0.45 eV"}, "hole barrier": {"bar": "missed, with an error of 0.23 eV in a change of contact in spectra, against 0.20 for predicting no change, though it met the bar in devices and, over all the spectra, for a change of channel", "least_change_taken_as_resolved": "0.45 eV"}}, "failed": {"a barrier's change between two contacts, against spectra": "an error in a change of 0.23 eV, against a bar of 0.40 and 0.20 for predicting no change, though it beat that against devices"}}, "limits": "This is an ideal, clean and static contact to an undoped sheet, unlike a metal that is evaporated straight onto one. The free sheet's edges are moved rigidly, which leaves out the contact's screening of the gap and the mixing of their states. Barriers read from transistors can be far lower. Only pure Fe, Co and Ni have spin, and no charge density wave is looked for, though a contact's free top layer can relax into one. The sheet can shift one thin slab's work function by up to about 0.3 eV.", "caution": "Some of these results are doubtful; see the notes after them.", "definitions": "The electron barrier is the sheet's conduction edge less the Fermi level, and the hole barrier the Fermi level less its valence edge. The spacing is between the two facing planes of atoms. The work of separation parts the two without letting either relax.", "free_sheet": {"structure": "1T", "lattice_A": [3.684, 3.684], "ionisation_energy_eV": 5.874, "electron_affinity_eV": 4.133}, "values": {"electron_barrier_eV": 1.057, "hole_barrier_eV": 0.684, "work_function_of_slab_underside_eV": 5.104, "vacuum_level_change_on_adding_sheet_eV": -0.113, "rigid_work_of_separation_J_per_m2": 1.504, "spacing_between_outer_planes_A": 2.223}, "cells": [{"contact_thickness": "5 planes", "contact_strains": [-0.003, -0.003], "area_A2": 47.03, "weight": 0.5, "values": {"electron_barrier_eV": 1.062, "hole_barrier_eV": 0.679, "work_function_of_slab_underside_eV": 5.09, "vacuum_level_change_on_adding_sheet_eV": -0.092, "rigid_work_of_separation_J_per_m2": 1.505, "spacing_between_outer_planes_A": 2.218}, "largest_force_eV_per_A": 0.026, "structure_from_learned_potential": {"cell_A": [[7.369, 0.0, 0.0], [-3.684, 6.382, 0.0], [0.0, 0.0, 26.528]], "symbols": ["Pt", "Se", "Se", "Pt", "Se", "Se", "Pt", "Se", "Se", "Pt", "Se", "Se", "Co", "Co", "Co", "Co", "Co", "Co", "Co", "Co", "Co", "Co", "Co", "Co", "Co", "Co", "Co", "Co", "Co", "Co", "Co", "Co", "Co", "Co", "Co", "Co", "Co", "Co", "Co", "Co", "Co", "Co", "Co", "Co", "Co", "Co", "Co", "Co", "Co", "Co", "Co", "Co", "Co", "Co", "Co", "Co", "Co"], "positions_A": [[6.145, 0.021, 18.176], [6.144, 2.132, 19.528], [8.008, 1.056, 16.727], [4.318, 3.189, 18.177], [4.323, 5.338, 19.508], [6.144, 4.29, 16.728], [9.831, 0.007, 18.115], [9.832, 2.111, 19.508], [11.648, 1.057, 16.724], [7.974, 3.188, 18.18], [7.969, 5.339, 19.508], [9.828, 4.259, 16.902], [4.908, 0.022, 14.701], [3.702, 2.114, 14.698], [2.458, -0.001, 14.665], [2.456, 4.256, 14.692], [1.213, 2.114, 14.699], [0.006, 0.022, 14.701], [-0.02, 4.249, 14.702], [-1.226, 2.127, 14.636], [-2.434, 4.249, 14.702], [0.0, 5.673, 12.785], [2.456, 1.418, 12.785], [-2.456, 5.673, 12.785], [1.228, 3.545, 12.785], [0.0, 1.418, 12.785], [2.456, 5.673, 12.785], [-1.228, 3.545, 12.785], [4.913, 1.418, 12.785], [3.684, 3.545, 12.785], [4.913, 0.0, 10.837], [3.684, 2.127, 10.837], [2.456, 0.0, 10.837], [2.456, 4.254, 10.837], [1.228, 2.127, 10.837], [0.0, 0.0, 10.837], [0.0, 4.254, 10.837], [-1.228, 2.127, 10.837], [-2.456, 4.254, 10.837], [0.0, 5.673, 8.888], [2.456, 1.418, 8.888], [-2.456, 5.673, 8.888], [1.228, 3.545, 8.888], [0.0, 1.418, 8.888], [2.456, 5.673, 8.888], [-1.228, 3.545, 8.888], [4.913, 1.418, 8.888], [3.684, 3.545, 8.888], [4.913, 0.0, 7.0], [3.684, 2.127, 7.0], [2.456, 0.0, 7.0], [2.456, 4.254, 7.0], [1.228, 2.127, 7.0], [0.0, 0.0, 7.0], [0.0, 4.254, 7.0], [-1.228, 2.127, 7.0], [-2.456, 4.254, 7.0]]}, "structure_after_dft": {"cell_A": [[7.369, 0.0, 0.0], [-3.684, 6.382, 0.0], [0.0, 0.0, 26.528]], "symbols": ["Pt", "Se", "Se", "Pt", "Se", "Se", "Pt", "Se", "Se", "Pt", "Se", "Se", "Co", "Co", "Co", "Co", "Co", "Co", "Co", "Co", "Co", "Co", "Co", "Co", "Co", "Co", "Co", "Co", "Co", "Co", "Co", "Co", "Co", "Co", "Co", "Co", "Co", "Co", "Co", "Co", "Co", "Co", "Co", "Co", "Co", "Co", "Co", "Co", "Co", "Co", "Co", "Co", "Co", "Co", "Co", "Co", "Co"], "positions_A": [[6.132, 0.016, 18.357], [6.132, 2.131, 19.701], [7.994, 1.057, 16.938], [4.3, 3.189, 18.358], [4.299, 5.328, 19.672], [6.132, 4.28, 16.938], [9.816, 0.004, 18.317], [9.816, 2.12, 19.673], [11.639, 1.056, 16.938], [7.964, 3.189, 18.358], [7.964, 5.328, 19.673], [9.817, 4.258, 17.066], [4.906, 0.0, 14.766], [3.682, 2.122, 14.764], [2.455, -0.001, 14.718], [2.454, 4.254, 14.761], [1.227, 2.122, 14.765], [0.002, 0.0, 14.764], [-0.005, 4.257, 14.765], [-1.23, 2.127, 14.705], [-2.455, 4.256, 14.764], [0.0, 5.673, 12.791], [2.456, 1.418, 12.791], [-2.456, 5.673, 12.791], [1.228, 3.545, 12.791], [0.0, 1.418, 12.791], [2.456, 5.673, 12.791], [-1.228, 3.545, 12.791], [4.913, 1.418, 12.791], [3.684, 3.545, 12.791], [4.913, 0.0, 10.768], [3.684, 2.127, 10.768], [2.456, 0.0, 10.768], [2.456, 4.254, 10.768], [1.228, 2.127, 10.768], [0.0, 0.0, 10.768], [0.0, 4.254, 10.768], [-1.228, 2.127, 10.768], [-2.456, 4.254, 10.768], [0.0, 5.673, 8.733], [2.456, 1.418, 8.733], [-2.456, 5.673, 8.733], [1.228, 3.545, 8.733], [0.0, 1.418, 8.733], [2.456, 5.673, 8.733], [-1.228, 3.545, 8.733], [4.913, 1.418, 8.733], [3.684, 3.545, 8.733], [4.913, 0.0, 6.796], [3.684, 2.127, 6.796], [2.456, 0.0, 6.796], [2.456, 4.254, 6.796], [1.228, 2.127, 6.796], [0.0, 0.0, 6.796], [0.0, 4.254, 6.796], [-1.228, 2.127, 6.796], [-2.456, 4.254, 6.796]]}}, {"contact_thickness": "6 planes", "contact_strains": [-0.003, -0.003], "area_A2": 47.03, "weight": 0.5, "values": {"electron_barrier_eV": 1.053, "hole_barrier_eV": 0.688, "work_function_of_slab_underside_eV": 5.118, "vacuum_level_change_on_adding_sheet_eV": -0.135, "rigid_work_of_separation_J_per_m2": 1.504, "spacing_between_outer_planes_A": 2.229}, "largest_force_eV_per_A": 0.008, "structure_from_learned_potential": {"cell_A": [[7.369, 0.0, 0.0], [-3.684, 6.382, 0.0], [0.0, 0.0, 28.469]], "symbols": ["Pt", "Se", "Se", "Pt", "Se", "Se", "Pt", "Se", "Se", "Pt", "Se", "Se", "Co", "Co", "Co", "Co", "Co", "Co", "Co", "Co", "Co", "Co", "Co", "Co", "Co", "Co", "Co", "Co", "Co", "Co", "Co", "Co", "Co", "Co", "Co", "Co", "Co", "Co", "Co", "Co", "Co", "Co", "Co", "Co", "Co", "Co", "Co", "Co", "Co", "Co", "Co", "Co", "Co", "Co", "Co", "Co", "Co", "Co", "Co", "Co", "Co", "Co", "Co", "Co", "Co", "Co"], "positions_A": [[4.287, 1.054, 20.119], [4.282, 3.201, 21.449], [6.142, 2.127, 18.844], [2.461, 4.254, 20.058], [2.46, 6.359, 21.449], [4.278, 5.305, 18.667], [8.0, 1.056, 20.118], [8.007, 3.203, 21.45], [9.827, 2.156, 18.668], [6.144, 4.269, 20.12], [6.142, 6.381, 21.469], [8.006, 5.303, 18.669], [4.897, -0.014, 16.642], [3.664, 2.121, 16.644], [2.458, -0.0, 16.579], [2.458, 4.254, 16.607], [1.25, 2.121, 16.642], [0.018, -0.014, 16.641], [0.006, 4.276, 16.642], [6.14, 2.128, 16.633], [4.908, 4.276, 16.643], [0.0, 5.673, 14.726], [2.456, 1.418, 14.726], [-2.456, 5.673, 14.726], [1.228, 3.545, 14.726], [0.0, 1.418, 14.726], [2.456, 5.673, 14.726], [-1.228, 3.545, 14.726], [4.913, 1.418, 14.726], [3.684, 3.545, 14.726], [4.913, 0.0, 12.779], [3.684, 2.127, 12.779], [2.456, 0.0, 12.779], [2.456, 4.254, 12.779], [1.228, 2.127, 12.779], [0.0, 0.0, 12.779], [0.0, 4.254, 12.779], [6.141, 2.127, 12.779], [4.913, 4.254, 12.779], [0.0, 5.673, 10.838], [2.456, 1.418, 10.838], [-2.456, 5.673, 10.838], [1.228, 3.545, 10.838], [0.0, 1.418, 10.838], [2.456, 5.673, 10.838], [-1.228, 3.545, 10.838], [4.913, 1.418, 10.838], [3.684, 3.545, 10.838], [4.913, 0.0, 8.889], [3.684, 2.127, 8.889], [2.456, 0.0, 8.889], [2.456, 4.254, 8.889], [1.228, 2.127, 8.889], [0.0, 0.0, 8.889], [0.0, 4.254, 8.889], [6.141, 2.127, 8.889], [4.913, 4.254, 8.889], [0.0, 5.673, 7.0], [2.456, 1.418, 7.0], [-2.456, 5.673, 7.0], [1.228, 3.545, 7.0], [0.0, 1.418, 7.0], [2.456, 5.673, 7.0], [-1.228, 3.545, 7.0], [4.913, 1.418, 7.0], [3.684, 3.545, 7.0]]}, "structure_after_dft": {"cell_A": [[7.369, 0.0, 0.0], [-3.684, 6.382, 0.0], [0.0, 0.0, 28.469]], "symbols": ["Pt", "Se", "Se", "Pt", "Se", "Se", "Pt", "Se", "Se", "Pt", "Se", "Se", "Co", "Co", "Co", "Co", "Co", "Co", "Co", "Co", "Co", "Co", "Co", "Co", "Co", "Co", "Co", "Co", "Co", "Co", "Co", "Co", "Co", "Co", "Co", "Co", "Co", "Co", "Co", "Co", "Co", "Co", "Co", "Co", "Co", "Co", "Co", "Co", "Co", "Co", "Co", "Co", "Co", "Co", "Co", "Co", "Co", "Co", "Co", "Co", "Co", "Co", "Co", "Co", "Co", "Co"], "positions_A": [[4.274, 1.06, 20.337], [4.278, 3.195, 21.653], [6.127, 2.129, 19.042], [2.442, 4.256, 20.303], [2.44, 6.376, 21.654], [4.263, 5.308, 18.919], [7.978, 1.06, 20.339], [7.974, 3.197, 21.654], [9.81, 2.153, 18.918], [6.126, 4.267, 20.338], [6.127, 6.383, 21.683], [7.99, 5.307, 18.918], [4.912, -0.005, 16.728], [3.68, 2.129, 16.728], [2.456, -0.0, 16.681], [2.456, 4.254, 16.708], [1.231, 2.13, 16.728], [-0.001, -0.005, 16.728], [0.003, 4.256, 16.727], [6.14, 2.127, 16.73], [4.908, 4.256, 16.728], [0.0, 5.673, 14.781], [2.456, 1.418, 14.781], [-2.456, 5.673, 14.781], [1.228, 3.545, 14.781], [0.0, 1.418, 14.781], [2.456, 5.673, 14.781], [-1.228, 3.545, 14.781], [4.913, 1.418, 14.781], [3.684, 3.545, 14.781], [4.913, 0.0, 12.704], [3.684, 2.127, 12.704], [2.456, 0.0, 12.704], [2.456, 4.254, 12.704], [1.228, 2.127, 12.704], [0.0, 0.0, 12.704], [0.0, 4.254, 12.704], [6.141, 2.127, 12.704], [4.913, 4.254, 12.704], [0.0, 5.673, 10.74], [2.456, 1.418, 10.74], [-2.456, 5.673, 10.74], [1.228, 3.545, 10.74], [0.0, 1.418, 10.74], [2.456, 5.673, 10.74], [-1.228, 3.545, 10.74], [4.913, 1.418, 10.74], [3.684, 3.545, 10.74], [4.913, 0.0, 8.668], [3.684, 2.127, 8.668], [2.456, 0.0, 8.668], [2.456, 4.254, 8.668], [1.228, 2.127, 8.668], [0.0, 0.0, 8.668], [0.0, 4.254, 8.668], [6.141, 2.127, 8.668], [4.913, 4.254, 8.668], [0.0, 5.673, 6.74], [2.456, 1.418, 6.74], [-2.456, 5.673, 6.74], [1.228, 3.545, 6.74], [0.0, 1.418, 6.74], [2.456, 5.673, 6.74], [-1.228, 3.545, 6.74], [4.913, 1.418, 6.74], [3.684, 3.545, 6.74]]}}], "notes_on_the_results": {"notes": ["the sheet is chemically bound, by over 1 J/m², so mixed states may lie in its gap, and the barriers only say where the free sheet's edges would lie"]}, "run_times": ["starting structure from the learned potential PET-MAD, 2 runs (57 to 66 atoms): 56 to 61 s each on 16 vCPUs (AMD EPYC).", "r²SCAN+rVV10 relaxation in our DFT code, 2 runs (57 to 66 atoms): 699 to 708 s each on 60 vCPUs (AMD EPYC).", "r²SCAN+rVV10 single point in our DFT code, 2 runs (57 to 66 atoms): 694 to 1,665 s each on 60 vCPUs (AMD EPYC, Intel Xeon).", "r²SCAN+rVV10 single points on the whole and its two parts in our DFT code, 2 runs (57 to 66 atoms): 564 to 906 s each on 60 vCPUs (Intel Xeon)."]}